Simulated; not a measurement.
{"formula": "TaNbO4", "space_group": "C2/m", "property": "elastic stiffness", "method": {"name": "r²SCAN, from the stresses under strains of about 1% with the atoms relaxed, at 0 K", "program": "our DFT code", "known_error": "In our tests of r²SCAN on semiconductors and insulators without moments, the bulk modulus was typically 6% from the measured one (167 crystals), and the shear modulus 4%, mostly too high (57)."}, "notes": ["The constants are the independent ones, in Voigt's notation, with x along a and y in the plane of a and b.", "The first three moduli are a polycrystal's, as Hill's means of Reuss's and Voigt's bounds, and they give the sound speeds and the Debye temperature. The hydrostatic bulk modulus is a single crystal's, in the limit of zero pressure. The minimum conductivity is Cahill's estimate of what vibrations alone would carry in the same solid fully disordered, at high temperature, and isn't the crystal's.", "An elastically stable crystal can still have unstable vibrations.", "The values leave out spin–orbit coupling."], "caution": "The crystal's structure or ground state is in some doubt; see the notes after the results.", "structure": {"cell": {"a": 13.19, "b": 3.872, "c": 6.874, "beta": 112.17}, "sites": [["Ta", "4i", 0.1939, 0, 0.267], ["Nb", "4i", 0.088, 0, 0.6561], ["O", "4i", 0.0657, 0, 0.3334], ["O", "4i", 0.1378, 0, 0.9872], ["O", "4i", 0.2678, 0, 0.6558], ["O", "4i", 0.359, 0, 0.3294]], "relaxed_in": "r²SCAN", "starting_structure": "a calculated one from the Open Quantum Materials Database"}, "values": {"bulk_modulus_GPa": 188, "shear_modulus_GPa": 63.8, "young_modulus_GPa": 172, "poisson_ratio": 0.35, "elastically_stable": true, "elastic_constants_GPa": {"C11": 349, "C12": 154, "C13": 114, "C22": 325, "C23": 106, "C33": 285, "C44": 39.9, "C55": 52.3, "C66": 54.7, "C15": -2.4, "C25": 2.0, "C35": -6.1, "C46": -7.1}, "density_g_per_cm3": 6.9, "hydrostatic_bulk_modulus_GPa": 186, "bulk_modulus_bounds_GPa": [186, 190], "shear_modulus_bounds_GPa": [59.3, 68.4], "universal_anisotropy_index": 0.79, "bulk_over_shear_modulus": 2.94, "young_moduli_along_x_y_z_GPa": [260, 244, 235], "linear_compressibilities_along_x_y_z_per_TPa": [1.37, 1.66, 2.35], "longitudinal_sound_speed_km_per_s": 6.29, "transverse_sound_speed_km_per_s": 3.04, "mean_sound_speed_km_per_s": 3.42, "debye_temperature_K": 427, "minimum_lattice_thermal_conductivity_W_per_m_K": 1.2}, "ground_state": {"method": "r²SCAN", "program": "our DFT code", "energy_above_hull_meV_per_atom": 58, "magnetic_order": "none"}, "notes_on_the_results": {"notes": ["The remaining notes are on the crystal's structure and ground state.", "Only estimates put some other structures of this formula higher, so one may still be lower. They rest partly on stored DFT results in our DFT code's r²SCAN+rVV10 and VASP's r²SCAN, shifted by a fit to the scale of our DFT code's r²SCAN, and partly on a structure that a learned potential relaxed, and DFT didn't.", "In r²SCAN, a gap as narrow as this crystal's is often half the real one, or less."]}, "run_times": {"this_property": ["Our DFT code, r²SCAN relaxation in a fixed cell for the elastic constants, 8 runs (12 atoms, 3,240 k-points): from 2.4 min to 11 min (both of those: 6 steps) on 16 vCPUs, summing to 52 min."]}}